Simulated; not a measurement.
{"formula": "(NH4)2NaGaF6", "space_group": "Fm-3m", "property": "electric field gradients and quadrupole couplings", "method": {"name": "r²SCAN", "program": "dft", "known_error": "In our tests on 74 crystals, 83 quadrupole couplings of various elements lay typically 10% from the measured ones, and within 25% four times in five, though small ones can be far off."}, "notes": ["The gradients are for atoms at rest. Vzz is the tensor's principal value of largest size. A coupling is the size of eQVzz/h, for the isotope's tabulated quadrupole moment Q (Stone, IAEA, INDC(NDS)-0833, 2021).", "Our tests had no ²H, and no ¹⁴N in a molecule. Where water or a CH₃, NH₃ or NH₄ group turns, a measured coupling is an average, and can be far smaller.", "The remaining notes are on the crystal's structure and ground state.", "The gap in r²SCAN is typically 20 to 30% too narrow, by our tests."], "values": {"sites": {"Na": {"Vzz_1e21_V_per_m2": 0.0}, "Ga": {"Vzz_1e21_V_per_m2": 0.0}, "N": {"Vzz_1e21_V_per_m2": 0.0}, "H": {"Vzz_1e21_V_per_m2": 3.25, "asymmetry": 0.0, "Vzz_axis": "along ⟨111⟩ (towards a neighbouring N)", "isotope": "2H", "quadrupole_coupling_size_MHz": 0.224, "highest_NQR_line_MHz": 0.168}, "F": {"Vzz_1e21_V_per_m2": 8.35, "asymmetry": 0.0}}}, "structure": {"cell": {"a": 8.467}, "sites": [["Na", "4a", 0, 0, 0], ["Ga", "4b", 0.5, 0.5, 0.5], ["N", "8c", 0.25, 0.25, 0.25], ["H", "32f", 0.3195, 0.3195, 0.3195], ["F", "24e", 0.2762, 0, 0]], "relaxed_in": "r²SCAN", "starting_structure": "a calculated one from the Materials Project"}, "ground_state": {"method": "r²SCAN", "program": "dft", "energy_above_hull_meV_per_atom": 0, "magnetic_order": "none"}, "notes_on_the_results": {"notes": ["Among the atoms of H, Vzz lies along 4 different directions."]}, "run_times": {"this_property": ["r²SCAN single point with electric field gradients (18 atoms, 7×7×7 k-mesh): 6 s on 4 vCPUs (AMD EPYC)."]}}